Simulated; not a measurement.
{"material": "amorphous Ge₂₅Sb₅Te₅₃S₁₇", "nominal_atomic_percent": {"Ge": 25.0, "S": 17.0, "Sb": 5.0, "Te": 53.0}, "how_its_cells_were_made": "A learned potential (a NEP) cooled 6 melts of about 100 atoms (starting temperature 1200 K) at 0.7 K/ps, under 0.3 GPa, and another, PET-MAD, annealed them. VASP, in r²SCAN+rVV10 without spin, then relaxed each glass's atoms and volume at 0 K. The melts were cooled under a load, which was chosen to bring six trial glasses near their measured densities. So fast a quench leaves more disorder than a real glass has, and the composition may really crystallise or unmix.", "cell": "Number 3 of 6. One cell's values scatter about the glass's.", "atoms_in_the_cell": {"Ge": 25, "S": 17, "Sb": 4, "Te": 52}, "structure": {"method": "A learned potential's quench, last relaxed in r²SCAN+rVV10 by our DFT code.", "cubic_cell_side_angstrom": 14.69, "positions_angstrom": {"Ge": [[12.8, 3.66, 10.77], [8.25, 10.73, 1.83], [8.15, 12.47, 13.24], [9.61, 13.78, 7.56], [5.25, 7.5, 5.6], [2.42, 13.16, 9.62], [5.23, 6.88, 8.99], [14.0, 3.17, 7.02], [8.68, 8.45, 4.88], [7.01, 14.52, 13.99], [7.81, 8.4, 1.08], [0.91, 14.21, 2.08], [1.13, 10.79, 11.85], [9.3, 5.31, 13.57], [1.75, 7.94, 3.54], [13.46, 8.0, 11.92], [12.73, 1.81, 4.16], [3.09, 12.97, 4.49], [14.0, 6.53, 1.27], [12.42, 1.34, 9.65], [4.66, 11.78, 12.53], [9.22, 1.89, 14.64], [12.52, 7.74, 4.48], [12.34, 0.39, 0.99], [2.7, 5.88, 2.49]], "S": [[9.07, 12.85, 11.3], [1.59, 13.0, 11.7], [2.48, 12.62, 2.31], [6.6, 10.8, 13.09], [7.85, 1.63, 12.88], [0.88, 4.0, 8.35], [13.47, 1.09, 7.67], [14.59, 3.07, 4.91], [9.58, 3.99, 0.67], [4.17, 8.24, 7.61], [7.14, 5.22, 13.0], [13.17, 2.26, 1.88], [12.33, 4.63, 7.26], [4.62, 7.26, 11.13], [6.96, 9.05, 6.11], [11.06, 0.85, 13.89], [1.16, 5.32, 0.91]], "Sb": [[12.41, 11.49, 9.64], [13.78, 5.61, 9.08], [6.93, 7.5, 12.04], [6.38, 13.82, 9.43]], "Te": [[5.74, 13.04, 4.47], [7.79, 6.78, 3.08], [10.03, 10.51, 10.82], [1.97, 0.42, 5.33], [5.0, 0.26, 7.26], [3.04, 4.26, 4.54], [2.93, 10.13, 13.56], [11.37, 13.66, 2.9], [4.81, 5.54, 0.92], [1.72, 1.6, 12.06], [11.73, 12.42, 7.02], [10.18, 2.5, 6.48], [14.1, 14.03, 4.27], [0.18, 9.03, 1.69], [9.78, 0.99, 9.39], [1.65, 2.02, 1.64], [3.1, 0.92, 9.28], [14.41, 3.41, 12.83], [9.84, 7.82, 14.18], [4.58, 11.57, 9.82], [12.34, 9.98, 3.03], [2.45, 10.89, 5.98], [7.85, 0.49, 1.68], [3.59, 3.72, 12.13], [10.0, 11.6, 0.11], [0.2, 7.52, 5.64], [4.5, 14.26, 13.33], [7.81, 11.98, 7.9], [10.25, 4.12, 11.4], [4.35, 1.85, 1.43], [5.35, 2.99, 3.88], [12.19, 5.67, 2.94], [8.58, 0.43, 5.58], [9.46, 4.18, 4.34], [13.5, 10.4, 12.99], [4.58, 4.5, 8.13], [1.25, 9.47, 9.6], [11.67, 7.97, 10.06], [5.65, 3.31, 10.38], [0.77, 12.24, 7.91], [9.61, 10.8, 4.09], [12.75, 6.17, 13.68], [5.96, 12.0, 1.84], [10.69, 7.7, 6.35], [8.65, 4.28, 8.28], [3.88, 9.35, 3.86], [14.26, 13.68, 14.59], [1.17, 7.18, 11.32], [12.95, 13.94, 11.06], [7.2, 4.85, 5.99], [5.35, 8.14, 0.14], [7.82, 7.09, 9.23]]}}, "density": {"method": "The volume that VASP's r²SCAN+rVV10 gave after the learned potential's quench.", "known_error": "It was about 4% under the measured density in 32 chalcogenide glasses and films.", "g_per_cm3": 4.97}, "thermal_conductivity": {"method": "Calculated by the harmonic theory of Allen and Feldman, in r²SCAN+rVV10 without spin, by our plane-wave PAW DFT code. That relaxed the cell's atoms again at its volume, to 0.003 eV/Å, and found its force constants by perturbation theory, at 300 eV and Γ. They were interpolated to 4×4×4 wavevectors, with the long-ranged forces of the Born charges. A mode's diffusivity sums its couplings to the others by the heat flux, and we gave that sum's delta function a Gaussian's standard deviation of 0.36 meV, which is four spacings of the lower half of the modes. The modes have Bose–Einstein statistics, and the structure is frozen at every temperature. Anharmonicity, the long free paths of sound waves, any electrons' heat and a film's interfaces are left out.", "known_error": "It usually reads low, and it failed its check on changes. For about 35 chalcogenide glasses and films at room temperature, it gave a median of about 0.75 of the measured value, and 0.6 to 1.15 for eight in ten. Most bulk selenides read about 0.7, as did Ge₂Sb₂Te₅, the best-measured film, while one laboratory's films and two Te-rich glasses mostly read high. It followed the changes among bulk Ge–Ga–Se glasses, but among like tellurides it did worse than assuming none. Other temperatures are unchecked, and many such glasses soften or crystallise below 600 K.", "at_300_k_w_per_m_k": 0.128, "along_x_y_and_z_at_300_k_w_per_m_k": [0.143, 0.122, 0.12], "by_temperature_w_per_m_k": {"100 K": 0.118, "150 K": 0.124, "200 K": 0.127, "250 K": 0.128, "300 K": 0.128, "400 K": 0.129, "500 K": 0.129, "600 K": 0.13}}, "dielectric_response": {"method": "Perturbation theory in r²SCAN+rVV10 by our DFT code, on one shifted k-point, with the ions' part from the harmonic modes at Γ. One soft mode can dominate that part in a cell.", "known_error": "These weren't checked against measurements, and defect levels in a quenched cell's gap can inflate them. In 99 chalcogenide cells the electronic constant was a median 6% above that of a method in VASP, and the static one 9%. In this cell, the program warned that the k-points may be too few for this response.", "electronic_dielectric_constant": 12.8, "static_dielectric_constant": 24.2, "mean_born_charges_e": {"Ge": 2.24, "S": -2.1, "Sb": 2.97, "Te": -0.62}}, "run_times": ["r²SCAN+rVV10 relaxation, perturbation theory with a field and Allen–Feldman sums in our DFT code (98 atoms): 1,041 s on 16 vCPUs (AMD EPYC)."]}